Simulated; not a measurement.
{"formula": "Ba2SiSe4", "space_group": "Pnma", "property": "refractive index and optical absorption", "method": {"name": "r²SCAN+rVV10 by independent particles, moved to HSE06's gap, without excitons, local fields, phonons or spin–orbit coupling", "program": "dft", "known_error": "In our tests on 54 crystals with direct gaps over 1.2 eV, it missed the refractive index measured below the gap by 3% on average, while Abbe numbers were about a quarter too high, and absorption near the edge was often only half the measured."}, "notes": ["The onsets share the error of HSE06's gap. In our tests on 150 semiconductors to which it gave 1 to 4 eV, HSE06 missed the measured gap by 0.3 eV on average, and was up to about 1 eV too narrow in ionic ones.", "The remaining notes are on the crystal's structure and ground state.", "The gap in r²SCAN+rVV10 is typically 20 to 30% too narrow, by our tests."], "caution": "The crystal's structure or ground state is in some doubt; see the notes after the results.", "structure": {"cell": {"a": 9.279, "b": 7.061, "c": 12.619}, "sites": [["Ba", "4c", 0.0208, 0.25, 0.166], ["Ba", "4c", 0.3739, 0.25, 0.9149], ["Si", "4c", 0.2689, 0.25, 0.5756], ["Se", "4c", 0.0103, 0.25, 0.9004], ["Se", "4c", 0.1891, 0.25, 0.4061], ["Se", "8d", 0.1728, 0.5119, 0.6473]], "relaxed_in": "r²SCAN+rVV10", "starting_structure": "a calculated one from the Alexandria database"}, "values": {"refractive_index_at_long_wavelengths": 2.36, "electronic_permittivity": 5.59, "refractive_index_at_589_nm": 2.49, "refractive_index_at_589_nm_by_polarisation": {"along a": 2.51, "along b": 2.53, "along c": 2.45}, "birefringence_at_long_wavelengths": 0.057, "birefringence_at_589_nm": 0.078, "abbe_number": 14, "onset_of_direct_absorption_at_1_per_μm_eV": 3.34, "onset_above_band_gap_eV": 0.25, "onset_of_direct_absorption_at_10_per_μm_eV": 3.96, "direct_absorption_at_589_nm_per_μm": 0, "efficiency_of_an_ideal_solar_cell_0.5_μm_thick_by_direct_absorption_percent": 2.3}, "ground_state": {"method": "r²SCAN+rVV10", "program": "dft", "energy_above_hull_meV_per_atom": 23, "magnetic_order": "none"}, "notes_on_the_results": {"notes": ["Every transition is moved up by 0.46 eV, which makes the least direct gap 3.11 eV, as in HSE06. That is also its band gap, to within 0.02 eV.", "The transition across r²SCAN+rVV10's least direct gap, at Γ, is weak: its Kane energy 2|p|²/m is 0.45 eV, as a mean over polarisations (0.00 along a, 0.11 along b and 1.2 along c). That is summed over the 4 transitions within about 0.03 eV of the lowest. The first transition at that point whose mean Kane energy is 1 eV or more lies 0.31 eV higher.", "Some polarisation reaches 1 per μm at 3.23 eV, and at 3.62 eV all of them do, a spread of 0.39 eV. By axis, it is first reached at 3.62 eV along a, 3.30 eV along b and 3.23 eV along c.", "Up to 10 eV, the mean ε₂, smoothed by 0.1 eV, has peaks of 9.2 at 5.8 eV and 9.2 at 6.9 eV.", "Sunlight (AM1.5G) offers 1.4 mA/cm² above the band gap of 3.09 eV, of which a film 500 nm thick on a mirror, with no reflection at its front, absorbs 0.9. With only the radiative loss of a perfect absorber with that gap, a film's efficiency would be 2.3%.", "The remaining notes are on the crystal's structure and ground state.", "The crystal lies 23 meV per atom above another structure of this formula, one from the Materials Project in space group P2_1/m."]}, "run_times": {"this_property": ["HSE06 single point with band energies (28 atoms, 12 k-points, bands at 8 k-points): 71 s on 32 vCPUs (Intel Xeon).", "r²SCAN+rVV10 single point with independent-particle optics (28 atoms, 24 k-points, 361 bands, k·p interpolation between the k-points): 2.0 min on 16 vCPUs (Intel Xeon).", "r²SCAN+rVV10 single point with independent-particle optics (28 atoms, 24 k-points, 1 k-point for the optics, 101 empty bands): 47 s on 16 vCPUs (Intel Xeon).", "Together these used 83 vCPU-minutes."]}}